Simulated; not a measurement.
{"formula": "MgAs2", "space_group": "I4_122", "property": "surface energy and band edges", "of": {"face": "(1 0 0)", "terminations": ["As, with 2 Mg at 0.45 Å beneath it as cut", "2 As, with As at 1.54 Å beneath it as cut"]}, "method": {"name": "r²SCAN on a slab, with HSE06 for the band edges that are marked so", "program": "dft", "known_error": "In our tests on ten faces, ionisation energies were on average 0.4 eV off in HSE06 and 0.8 in r²SCAN, and up to 1.1 and 1.7 too low (MgO), and seven faces' affinities 0.3 and 0.4 eV off on average, and up to 0.9 and 1.2; the surface energy is untested."}, "notes": ["The band edges are the crystal's own, and leave out the face's states in the gap, which either side may hold.", "The cut breaks 5.5 As–As (2.46 Å) and 5.5 Mg–As (2.67 Å) bonds per nm², for the two new faces together.", "The slab's two sides differ, so its energy and stress are their means, and any pair of numbers is in the order of the terminations.", "The slab is bare and stoichiometric. A learned potential (PET-OMat) chose its cut and starting positions, from which r²SCAN relaxed it, with its middle held. A reconstruction may have been missed.", "The remaining notes are on the crystal's structure and ground state.", "The gap in r²SCAN is typically 20 to 30% too narrow, by our tests."], "caution": "Some of these results are doubtful; see the notes after them.", "values": {"mean_surface_energy_J_per_m2": 0.67, "ionisation_energy_eV": [5.68, 5.73], "electron_affinity_eV": [4.5, 4.56], "ionisation_energy_hse06_eV": [5.91, 5.93], "electron_affinity_hse06_eV": [4.42, 4.44], "filled_surface_states_above_valence_top_eV": 0.51, "empty_surface_states_below_conduction_bottom_eV": 0.22, "mean_tensile_surface_stress_averaged_over_directions_N_per_m": 0.6, "outer_atoms_move_out_from_slab_middle_A": [{"As": {"least": -0.54, "greatest": 0.79}}, {"As": {"least": -0.18, "greatest": 0.33}}]}, "structure": {"cell": {"a": 7.945, "c": 4.602}, "sites": [["Mg", "4a", 0, 0, 0], ["As", "8f", 0.4432, 0.25, 0.125]], "relaxed_in": "r²SCAN", "starting_structure": "a calculated one from the Alexandria database", "slab": {"atoms": 72, "thickness_A": 23.8, "surface_cell": {"a": 7.94, "b": 9.2, "gamma": 90.0}}}, "ground_state": {"method": "r²SCAN", "program": "dft", "energy_above_hull_meV_per_atom": 46, "magnetic_order": "none"}, "notes_on_the_results": {"notes": ["Relaxing forms new As–As bonds of 2.44 Å in place of severed ones, and doubles the face's cell.", "It moves As atoms by up to 1.8 Å, so the values are of a face that has rearranged, and may no longer end as it was cut.", "The remaining notes are on the crystal's structure and ground state.", "Only estimates put some other structures of this formula higher, so one may still be lower. They rest on stored DFT results in the DFT code's r²SCAN+rVV10, shifted by a fit to the scale of the DFT code's r²SCAN. Only the shift depends on structures that a learned potential relaxed."]}, "run_times": {"this_property": ["The learned potential PET-OMat, first guess at the structure, which DFT may not use (6 atoms): 7 s on 4 vCPUs (AMD EPYC).", "The learned potential PET-OMat, screening and relaxations of candidate slabs, 3 runs (at most 128 atoms): from 57 s (1 face) to 7.5 min (13 faces) on 16 vCPUs (AMD EPYC), summing to 9.4 min.", "r²SCAN single point, 10 runs (cell with vacuum): from 19 s (30 atoms, 12 k-points) to 4.7 min (84 atoms, 36 k-points) on 16 vCPUs (AMD EPYC), summing to 14 min.", "r²SCAN single point, 11 runs: from 5 s (6 atoms, 108 k-points) to 4.9 min (12 atoms, 864 k-points) on 4 vCPUs, summing to 21 min.", "r²SCAN single point, 2 runs (cell with vacuum): 4 s (48 atoms, 12 k-points) and 10 s (84 atoms, 36 k-points) on one H100 GPU.", "r²SCAN relaxation in a fixed cell, 3 runs (6 k-points, cell with vacuum): from 75 s (30 atoms, 7 steps) to 2.8 min (36 atoms, 5 steps) on 4 vCPUs, summing to 6.6 min.", "r²SCAN single point, 4 runs: from 15 s (6 atoms, 240 k-points) to 2.3 min (30 atoms, 20 k-points, cell with vacuum) on 4 vCPUs, summing to 3.8 min.", "r²SCAN single point, 2 runs (cell with vacuum): 17 s (36 atoms, 12 k-points) and 2.0 min (48 atoms, 16 k-points) on 16 vCPUs (AMD EPYC).", "r²SCAN relaxation in a fixed cell, 5 runs (cell with vacuum): from 52 s (42 atoms, 12 k-points, 6 steps) to 3.9 min (84 atoms, 18 k-points, 6 steps) on 16 vCPUs (AMD EPYC), summing to 12 min.", "r²SCAN relaxation in a fixed cell, 2 runs (cell with vacuum): 1.8 min (48 atoms, 6 k-points, 4 steps) and 4.6 min (60 atoms, 3 k-points, 12 steps) on 4 vCPUs.", "r²SCAN single point with band energies, 4 runs (cell with vacuum): from 64 s (48 atoms, 12 k-points, bands at 20 k-points) to 6.7 min (84 atoms, 36 k-points, bands at 17 k-points) on 16 vCPUs (AMD EPYC), summing to 13 min.", "r²SCAN single point with band energies, 2 runs (6 atoms, bands at 1 k-point): 3 s (45 k-points) and 6 s (6×6×6 k-mesh) on 4 vCPUs (AMD EPYC).", "HSE06 single point with band energies (6 atoms, 6×6×6 k-mesh, bands at 2 k-points): 32 s on 16 vCPUs (AMD EPYC).", "HSE06 single point, 4 runs (cell with vacuum): from 55 s (36 atoms, 4 k-points) to 16 min (60 atoms, 8 k-points) on 16 vCPUs (AMD EPYC), summing to 23 min.", "Together these used 23 vCPU-hours and 14 s of an H100.", "These runs were for 4 cuts of its faces together."]}}